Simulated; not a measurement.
{"formula": "Hf3N4", "space_group": "Fd-3m", "property": "lattice thermal conductivity", "of": {"temperature_K": 600}, "method": {"name": "the phonons' Boltzmann equation with three-phonon, four-phonon and isotope scattering, and wave-like tunnelling between branches, on forces from r²SCAN", "program": "The DFT code, phono3py 4.13 and FourPhonon 1.3, with our own scripts for the force constants", "known_error": "In our test of r²SCAN near 300 K on 7 crystals with such strongly damped phonons, it was typically a factor of 1.4 from the measured value, and mostly too low."}, "notes": ["The conductivity is a mean over directions, for the perfect lattice as it is at 0 K, whether or not that survives to this temperature.", "The force constants were fitted to the forces in 44 randomly displaced supercells, with Born charges found by perturbation theory with r²SCAN.", "The strongest bonds set the cubic forces' share, which says little of a loosely held atom.", "The carriers' medians are weighted by the heat that each mode carries, and that of the free path needn't be the product of the other two. These medians follow whichever modes still carry the heat, so more scattering can raise them.", "Branches are counted from the lowest at each wavevector.", "The phonons' mesh has 729 wavevectors, and a listed mode's share of the heat is that of all its equivalent wavevectors together. The modes nearest Γ also stand for the longer waves that the mesh misses, so their shares, and those of the lowest frequencies, depend on the mesh.", "Tunnelling between branches is in the conductivity, and is left out of the shares of the heat and of the medians.", "An element's sites are numbered in the order in which the structure lists them.", "Wavevectors q are in the reciprocal axes of the conventional cell.", "The values leave out spin–orbit coupling.", "The remaining notes are on the crystal's structure and ground state.", "The gap in r²SCAN is typically 20 to 30% too narrow, by our tests."], "caution": "Some of these results are doubtful; see the notes after them.", "structure": {"origin_choice": 2, "cell": {"a": 9.042}, "sites": [["Hf", "8a", 0.125, 0.125, 0.125], ["Hf", "16d", 0.5, 0.5, 0.5], ["N", "32e", 0.2577, 0.2577, 0.2577]], "relaxed_in": "r²SCAN", "starting_structure": "a calculated one from the Alexandria database"}, "values": {"conductivity_W_per_m_K": 5.9, "isotopically_pure_conductivity_W_per_m_K": 5.9, "conductivity_in_100_nm_grains_W_per_m_K": 3.9, "frequency_below_which_heat_is_carried_in_100_nm_grains_cm-1": {"50%": 84, "90%": 302}, "percent_of_heat_by_the_lowest_three_branches_in_100_nm_grains": 50, "lattice_thermal_diffusivity_mm2_per_s": 2.0, "isochoric_heat_capacity_MJ_per_m3_K": 2.9, "heat_carriers": {"median_free_path_nm": 34, "median_speed_km_per_s": 3.0, "median_lifetime_ps": 12, "percent_of_heat_capacity_that_carries_half_the_heat": 0.57}, "frequency_below_which_heat_is_carried_cm-1": {"50%": 51, "90%": 197}, "percent_of_heat_by_frequency_cm-1": {"0 to 50": 48, "50 to 100": 24, "100 to 150": 13, "150 to 200": 5, "200 to 250": 2, "250 to 300": 1, "300 to 350": 1, "350 to 400": 1, "over 400": 4}, "percent_of_heat_by_branch": {"1": 20, "2": 23, "3": 23, "4": 2, "5": 1, "6": 12, "7 to 42": 19}, "modes_that_carry_the_most_heat": [{"branch": 3, "at": "q = (1/9, 1/9, 1/9)", "equivalent_wavevectors": 8, "frequency_cm-1": 43, "speed_km_per_s": 6.0, "lifetime_ps": 38, "percent_of_heat": 11.6}, {"branch": 3, "at": "q = (2/9, 0, 0)", "equivalent_wavevectors": 6, "frequency_cm-1": 46, "speed_km_per_s": 5.5, "lifetime_ps": 32, "percent_of_heat": 6.0}, {"branch": 1, "at": "q = (1/9, 1/9, 1/9)", "equivalent_wavevectors": 8, "frequency_cm-1": 21, "speed_km_per_s": 2.8, "lifetime_ps": 75, "percent_of_heat": 5.0}, {"branch": 2, "at": "q = (1/9, 1/9, 1/9)", "equivalent_wavevectors": 8, "frequency_cm-1": 21, "speed_km_per_s": 2.8, "lifetime_ps": 75, "percent_of_heat": 5.0}, {"branch": 1, "at": "q = (1/3, 1/9, 1/9)", "equivalent_wavevectors": 24, "frequency_cm-1": 41, "speed_km_per_s": 3.0, "lifetime_ps": 23, "percent_of_heat": 3.7}, {"branch": 2, "at": "q = (2/9, 2/9, 0)", "equivalent_wavevectors": 12, "frequency_cm-1": 39, "speed_km_per_s": 3.2, "lifetime_ps": 35, "percent_of_heat": 3.6}, {"branch": 2, "at": "q = (2/9, 0, 0)", "equivalent_wavevectors": 6, "frequency_cm-1": 27, "speed_km_per_s": 3.2, "lifetime_ps": 54, "percent_of_heat": 3.3}, {"branch": 1, "at": "q = (2/9, 0, 0)", "equivalent_wavevectors": 6, "frequency_cm-1": 27, "speed_km_per_s": 3.2, "lifetime_ps": 54, "percent_of_heat": 3.3}], "heat_capacity_weighted_anharmonic_linewidth_percent_of_frequency": 4.3, "cubic_forces_at_classical_thermal_displacements_percent_of_harmonic": 18, "four_phonon_percent_of_heat_carrying_phonons_scattering": 10, "tunnelling_percent_of_conductivity": 12}, "ground_state": {"method": "r²SCAN", "program": "dft", "energy_above_hull_meV_per_atom": 17, "magnetic_order": "none"}, "notes_on_the_results": {"notes": ["The conductivity would be 10% higher without four-phonon scattering, and unchanged in the relaxation-time approximation.", "Our own correction for the longest sound waves, which phono3py's mesh samples poorly, gives 14% of the conductivity.", "The grains' walls are taken to scatter every phonon. The conductivity in grains includes 0.69 W/(m K) of tunnelling, which was calculated again with the walls' scattering added to the modes' widths.", "Tunnelling isn't calculated again for the mean values without four-phonon scattering and with one isotope of each element, but is held at 0.70 W/(m K).", "By the fitted force constants, the lowest optical mode at Γ is 66 cm⁻¹, with 99% of its kinetic energy on Hf (99% on Hf2); and the lowest mode of the waves that double the cell, at L, is 63 cm⁻¹, moving the atoms mostly across the wavevector, with 99% of its kinetic energy on Hf (99% on Hf2). A mode can be low because its atoms are heavy, so these shares needn't show which atom is held most loosely.", "At 600 K its phonons are strongly damped. Heat then also shifts their frequencies, which is left out, and can change the value by a third or more.", "A separate calculation of its harmonic spectrum, by frozen waves, found no imaginary mode at its own wavevectors.", "The remaining notes are on the crystal's structure and ground state.", "The crystal lies 17 meV per atom above another structure of this formula, one from OQMD in space group C2/m."]}, "run_times": {"this_property": ["Drawing of randomly displaced supercells: 1 s on 4 vCPUs (Intel Xeon).", "r²SCAN single point, 40 runs: from 15 s (56 atoms, 12 k-points) to 42 s (70 atoms, 12 k-points) on 16 vCPUs, summing to 17 min.", "r²SCAN single point, 8 runs (42 atoms, 12 k-points): 37 to 44 s each on 4 vCPUs (AMD EPYC), summing to 5.4 min.", "r²SCAN DFPT permittivity and Born charges with their ground state (14 atoms, 5×5×5 k-mesh, further k-points of its own for the field's response): 18 s on 16 vCPUs (AMD EPYC).", "phono3py and FourPhonon, phonon Boltzmann transport with three-phonon scattering and randomly sampled four-phonon processes, after a fit of force constants to given forces (14 atoms, 729 three-phonon q-points): 82 s on 16 vCPUs (Intel Xeon).", "Together these used 5.4 vCPU-hours."]}}